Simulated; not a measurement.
{"formula": "Mg5In5Sn2", "space_group": "C2/m", "property": "plasma frequency and Fermi velocity", "method": {"name": "r²SCAN", "program": "The DFT code and BoltzTraP2 26.3.1", "known_error": "In our tests on 28 metals, its plasma frequencies missed the measured ones by 13% in the median and were mostly too high, most of all in the magnets Fe and FeSn, at 1.7 and 2.6 times the measured."}, "notes": ["BoltzTraP2 interpolated the bands from 12218 irreducible k-points. The sums over the Fermi surface are at 300 K, without spin–orbit coupling. The plasma frequency is Drude's, unscreened. All electrons are taken to have one mean free path λ, which isn't calculated. Correlations that make electrons heavier are left out."], "structure": {"cell": {"a": 14.542, "b": 4.399, "c": 10.133, "beta": 118.84}, "sites": [["Mg", "2a", 0, 0, 0], ["Mg", "4i", 0.0824, 0, 0.7501], ["Mg", "4i", 0.1668, 0, 0.4979], ["In", "2d", 0, 0.5, 0.5], ["In", "4i", 0.2565, 0, 0.2544], ["In", "4i", 0.334, 0, 0.9937], ["Sn", "4i", 0.4188, 0, 0.7435]], "relaxed_in": "r²SCAN", "starting_structure": "a calculated one from the Alexandria database"}, "values": {"plasma_frequency_eV": 6.87, "rms_fermi_velocity_1e5_m_per_s": 10.8, "resistivity_times_mean_free_path_1e-16_ohm_m2": 11.9, "lowest_plasma_frequency_eV": 6.54, "highest_plasma_frequency_eV": 7.29, "resistivity_times_mean_free_path_along_best_axis_1e-16_ohm_m2": 10.4, "resistivity_times_mean_free_path_along_worst_axis_1e-16_ohm_m2": 13.6}, "ground_state": {"method": "r²SCAN", "program": "dft", "energy_above_hull_meV_per_atom": 78, "magnetic_order": "none"}, "notes_on_the_results": {"notes": ["The plasma frequency is 7.29 eV at 4° from a, 6.76 along b and 6.54 at 4° from the normal to the ab plane, with a root mean square of 6.87. On their own k-mesh, these sums have 0.36 states per eV and atom at the Fermi level.", "The resistivity times λ is 10.4 × 10⁻¹⁶ Ω m² at 2° from a, 12.1 along b and 13.6 at 2° from the normal to the ab plane, with a harmonic mean of 11.9."]}, "run_times": {"this_property": ["r²SCAN single point with band energies, 17 runs (12 atoms, 189 k-points): from 13 s (bands at 85 k-points) to 93 s (bands at 2,037 k-points) on 16 vCPUs (AMD EPYC), summing to 15 min.", "BoltzTraP2, band interpolation and Boltzmann transport, 4 runs (12 atoms, 8 bands): from 11 s (85 irreducible k-points) to 38 s (1,528 irreducible k-points) on 4 vCPUs (AMD EPYC), summing to 79 s.", "BoltzTraP2, band interpolation and Boltzmann transport, 2 runs (12 atoms, 8 bands): 54 s (3,996 irreducible k-points) and 9.5 min (12,218 irreducible k-points) on 32 vCPUs (AMD EPYC).", "Together these used 9.6 vCPU-hours."]}}